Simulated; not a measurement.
{"formula": "SrIr2Sn2", "space_group": "I4/mmm", "property": "relaxed structure and formation energy", "method": {"name": "r²SCAN", "program": "our DFT code", "known_error": "On alloys and other crystals with few anions or none in our tests, it missed measured formation enthalpies by 0.05 eV per atom and volumes by 1.5% on average. Its competing phases and elements may have used any of our builds. Put on one zero, their energies agreed within 0.13 meV per atom in nine of ten, but about one magnetic run in fifty ended in another state."}, "notes": ["A learned potential took the relaxation's first steps, and DFT finished it. No distortion of lower symmetry was looked for, except any that an order of spins or orbitals brings, so the crystal may be unstable against one.", "The values with spin–orbit coupling rest on a further run, with no atom moved. All the others leave it out. In our tests on six compounds, our DFT code and VASP differed by 0.01 eV per atom on average in the coupling's effect on the formation energy.", "The hull is built from a list of measured and predicted phases of these elements, in the same method. Most of those were relaxed by a learned potential and then loosely by DFT, which in a few left the potential's cell as it was.", "In our tests the cohesive energies of 22 transition metals missed by 0.4 eV per atom on average, and a compound carries its elements' errors in proportion.", "The states at the Fermi level are averaged over about 0.1 eV.", "The formation energy is relative to fcc Sr (ferromagnetic in r²SCAN, unlike the real metal; the moments lower that metal by about 8 meV per Sr atom), fcc Ir and grey Sn.", "r²SCAN puts grey tin, the reference for Sn, about 0.1 eV per atom too far below white tin, the metal (against the real difference in Mehl et al., arXiv:2010.07168). So a metal's formation energy can be about 0.1 eV too high for each Sn atom, as our fit to measured intermetallics also finds, with a wide scatter. That changes its energy above the hull only where elemental Sn is a competing phase."], "values": {"formation_energy_eV_per_atom": -0.474, "energy_above_hull_meV_per_atom": 49, "cohesive_energy_eV_per_atom": 4.99, "band_gap_eV": 0.0, "states_at_fermi_level_per_eV_per_atom": 0.28, "unenhanced_sommerfeld_coefficient_mJ_per_K2_per_mol_of_atoms": 0.66, "density_g_per_cm3": 10.44, "volume_Å3_per_atom": 22.57, "magnetic_order": "none", "formation_energy_with_spin_orbit_eV_per_atom": -0.454, "band_gap_with_spin_orbit_eV": 0.0, "states_at_fermi_level_with_spin_orbit_per_eV_per_atom": 0.28, "dimensions_of_bonding": 3, "is_polar": false, "nearest_neighbours_Å": {"Ir–Sn": 2.61, "Sr–Sn": 3.47}, "neighbours": {"Sr": "8 Sn at 3.47 Å and 8 Ir at 3.63 Å", "Ir": "4 Sn at 2.61 Å, 4 Ir at 3.13 Å and 4 Sr at 3.63 Å", "Sn": "4 Ir at 2.61 Å, 1 Sn at 2.99 Å and 4 Sr at 3.47 Å"}, "lowest_mixture_of_other_formulas": [{"formula": "Sr3Ir4Sn4", "space_group": "I-43m", "share_of_atoms": 0.629, "formation_energy_eV_per_atom": -0.583, "structure_is_from": "the Materials Project"}, {"formula": "SrIr4Sn6", "space_group": "I-42m", "share_of_atoms": 0.314, "formation_energy_eV_per_atom": -0.45, "structure_is_from": "OQMD"}, {"formula": "Ir", "share_of_atoms": 0.057}], "energy_above_that_mixture_meV_per_atom": 33}, "structure": {"cell": {"a": 4.428, "c": 11.51}, "sites": [["Sr", "2a", 0, 0, 0], ["Ir", "4d", 0, 0.5, 0.25], ["Sn", "4e", 0, 0, 0.3703]], "relaxed_in": "r²SCAN", "before_relaxation": {"source": "a calculated one from the Open Quantum Materials Database", "space_group": "I4/mmm", "cell": {"a": 4.458, "c": 11.589}, "sites": [["Sr", "2a", 0, 0, 0], ["Ir", "4d", 0, 0.5, 0.25], ["Sn", "4e", 0, 0, 0.3715]]}}, "notes_on_the_results": {"notes": ["The crystal lies 49 meV per atom above another structure of this formula, one from OQMD in space group P4/nmm. That structure has a formation energy of −0.524 eV per atom and 22.2 Å³ per atom, and is listed with 10 atoms in its primitive cell. On its own mesh of k-points, that structure's gap is zero in r²SCAN.", "The relaxed crystal is itself among the listed phases, one built by analogy with a form of SrIr₂Ge₂.", "No lower state came from starting with parallel spins.", "Its electrons could fill whole bands, but these overlap the next by at least 1.99 eV."]}, "run_times": {"relaxation_and_ground_state": ["The learned potential PET-MAD, first guess at the structure, which DFT may not use (5 atoms): 8 s on 4 vCPUs (AMD EPYC).", "Our DFT code, r²SCAN single point, 5 runs (5 atoms): from 6 s (75 k-points, spin-polarised) to 14 s (864 k-points) on 4 vCPUs (Intel Xeon), summing to 46 s.", "Our DFT code, r²SCAN relaxation (5 atoms, 400 k-points, 5 steps): 15 s on 4 vCPUs (Intel Xeon).", "Our DFT code, r²SCAN single point with band energies (5 atoms, 400 k-points, bands at 184 k-points): 44 s on 4 vCPUs (Intel Xeon).", "Our DFT code, r²SCAN single point with density of states (5 atoms, 243 k-points, 1,944-point k-mesh for the density of states): 31 s on 4 vCPUs (Intel Xeon).", "Our DFT code, r²SCAN+SOC single point with density of states (5 atoms, 243 k-points, 1,944-point k-mesh for the density of states): 17 s on 16 vCPUs (Intel Xeon).", "Together these used 14 vCPU-minutes."]}}